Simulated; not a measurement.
{"formula": "Zn2V3O8", "space_group": "P1", "property": "magnetic ground state among collinear orders", "method": {"name": "r²SCAN+U (U = 1 eV on V)", "program": "dft", "known_error": "On oxides and halides with a U in our tests, it told rightly whether a magnet has a net moment or is an antiferromagnet in 158 of 184, missed measured ordered moments by 0.3 μB on average, and gave an order to 10 of 11 that really have none. Its competing phases and elements may have used any of our builds. Put on one zero, their energies agreed within 0.13 meV per atom in nine of ten, but about one magnetic run in fifty ended in another state."}, "notes": ["The moments are spins alone, and a site's is that within a sphere whose radius is about 0.4 of its atom's shortest bond.", "A label such as V1 counts that element's sites, in the structure's order.", "A U can give moments to a compound with one d electron that really has none, as it does the metal SrVO₃, and VO₂, whose ions really pair.", "With a U, an order of the d orbitals can distort a crystal far more than it really does."], "caution": "Some of these results are doubtful; see the notes after them.", "values": {"magnetic_order": "antiferromagnetic", "kind_of_order_is_decided_in_this_method": true, "net_moment_μB_per_formula_unit": 0.0, "site_moments_μB": {"V1": [0.76, -0.76], "V3": [0.76, -0.76], "V2": [0.74, -0.74], "O3": [0.05, -0.05], "O1": [0.05, -0.05], "O8": [0.06, -0.06]}, "list_of_orders_from_another_structure_or_filling": [{"order": "spins opposed in none of the V–V pairs at 2.82 Å, none at 2.94 Å, half at 5.04 Å and all at 5.06 Å", "energy_meV_per_magnetic_atom": -0.6}, {"order": "parallel spins", "energy_meV_per_magnetic_atom": 0}, {"order": "spins opposed in none of the V–V pairs at 2.82 Å, half at 2.94 Å, 3/4 at 5.04 Å and half at 5.06 Å", "energy_meV_per_magnetic_atom": 1.5}, {"order": "spins opposed in none of the V–V pairs at 2.82 Å, half at 2.94 Å, 1/4 at 5.04 Å and half at 5.06 Å", "energy_meV_per_magnetic_atom": 1.9}, {"order": "the ground state's order (spins opposed in all of the V–V pairs at 2.82 Å, none at 2.94 Å, 3/4 at 5.04 Å and half at 5.06 Å)", "energy_meV_per_magnetic_atom": 1.9}]}, "structure": {"cell": {"a": 4.983, "b": 5.878, "c": 5.898, "alpha": 60.13, "beta": 89.19, "gamma": 72.51}, "sites": [["Zn", "1a", 0, 0, 0], ["Zn", "1a", 0.2809, 0.2432, 0.3821], ["V", "1a", 0.1158, 0.6438, 0.6776], ["V", "1a", 0.6246, 0.6013, 0.957], ["V", "1a", 0.6327, 0.6179, 0.4161], ["O", "1a", 0.3927, 0.4195, 0.5562], ["O", "1a", 0.3943, 0.8427, 0.579], ["O", "1a", 0.3994, 0.4039, 0.0278], ["O", "1a", 0.4202, 0.845, 0.0695], ["O", "1a", 0.8648, 0.4016, 0.2885], ["O", "1a", 0.8803, 0.8291, 0.3449], ["O", "1a", 0.8824, 0.4031, 0.7869], ["O", "1a", 0.8987, 0.8281, 0.813]], "relaxed_in": "r²SCAN+U (U = 1 eV on V)", "starting_structure": "a calculated one from the Alexandria database"}, "ground_state": {"method": "r²SCAN+U", "program": "dft", "energy_above_hull_meV_per_atom": 29}, "notes_on_the_results": {"notes": ["By their coarse meshes of k-points, the list's energies can be several meV off.", "The runs in the list of orders had another structure, spin state or filling of the orbitals than the ground state, so their energies don't measure the coupling of its spins.", "The crystal's relaxation began in space group C2/m with 13 atoms in the primitive cell, and didn't keep that symmetry.", "Spins are opposed in all of the V2–V3 pairs at 2.76 Å and in none of the V1–V2 pairs at 2.93 Å. The spins form (001) layers 1.3 to 2.3 Å apart, three up and three down.", "This is the lowest state found from 15 collinear starts. The list's distances and energies, per V, are from rougher runs with fewer k-points, on the structure to which parallel spins first relaxed. With the two compared states relaxed and with the full k-points, this state lies 7.4 meV per V below parallel spins. The order that is lowest in the list has no final run to set against this one, so the pattern of the opposed spins is in doubt. The list leaves out further states.", "Parallel spins end 13.5 meV per V lower from a later start than from their first one, which may come from another structure, other moments or another filling of the orbitals.", "The electrons with a U may settle in several states, and this is the lowest that a search found in this cell. The orbitals with a U have less symmetry than the starting structure, and the atoms were free to follow."]}}